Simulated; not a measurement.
{"formula": "C22H30N4O6", "space_group": "P-1", "property": "electric field gradients and quadrupole couplings", "method": {"name": "r²SCAN+rVV10", "program": "dft", "known_error": "In our tests on 74 crystals, 83 quadrupole couplings of various elements lay typically 10% from the measured ones, and within 25% four times in five, though small ones can be far off."}, "notes": ["The gradients are for atoms at rest. Vzz is the tensor's principal value of largest size. A coupling is the size of eQVzz/h, for the isotope's tabulated quadrupole moment Q (Stone, IAEA, INDC(NDS)-0833, 2021). A site's number counts its element's sites in the structure's order.", "Our tests had no ²H, and no ¹⁴N in a molecule. Where water or a CH₃, NH₃ or NH₄ group turns, a measured coupling is an average, and can be far smaller.", "The remaining notes are on the crystal's structure and ground state.", "In a crystal of molecules, the gap in r²SCAN+rVV10 was typically 35 to 45% narrower than by G₀W₀ in our tests."], "caution": "Some of these results are doubtful; see the notes after them.", "structure": {"cell": {"a": 5.877, "b": 7.158, "c": 13.102, "alpha": 95.82, "beta": 103.82, "gamma": 96.39}, "sites": [["C", "2i", 0.0206, 0.3371, 0.2793], ["C", "2i", 0.0012, 0.2861, 0.6553], ["C", "2i", 0.15, 0.6709, 0.2827], ["C", "2i", 0.1315, 0.6192, 0.6578], ["C", "2i", 0.1626, 0.4805, 0.25], ["C", "2i", 0.1466, 0.426, 0.6231], ["C", "2i", 0.2284, 0.7346, 0.005], ["C", "2i", 0.3024, 0.3792, 0.5569], ["C", "2i", 0.3247, 0.1796, 0.5192], ["C", "2i", 0.3444, 0.2601, 0.9094], ["C", "2i", 0.4476, -0.0009, 0.1333], ["H", "2i", 0.031, 0.1895, 0.2549], ["H", "2i", 0.0078, 0.1381, 0.6309], ["H", "2i", 0.0979, 0.8318, 0.9905], ["H", "2i", 0.1607, 0.6141, 0.0394], ["H", "2i", 0.2608, 0.7816, 0.2595], ["H", "2i", 0.2705, 0.1554, 0.4326], ["H", "2i", 0.1897, 0.1598, 0.8667], ["H", "2i", 0.2653, 0.682, 0.9303], ["H", "2i", 0.2228, 0.0736, 0.5502], ["H", "2i", 0.3041, 0.3015, 0.173], ["H", "2i", 0.3208, 0.3101, 0.9872], ["H", "2i", 0.3568, 0.6989, 0.5847], ["H", "2i", 0.3617, 0.3796, 0.8649], ["H", "2i", 0.379, 0.9402, 0.8143], ["H", "2i", 0.5106, 0.1595, 0.5425], ["O", "2i", 0.2707, 0.0815, 0.129], ["O", "2i", 0.2603, 0.7632, 0.6311], ["O", "2i", 0.3128, 0.4421, 0.1906], ["N", "2i", 0.4453, 0.8334, 0.0771], ["N", "2i", 0.4271, 0.5222, 0.5311]], "relaxed_in": "r²SCAN+rVV10", "starting_structure": "a measured one from the Crystallography Open Database"}, "values": {"sites": {"C1": {"Vzz_1e21_V_per_m2": 0.76, "asymmetry": 0.58}, "C2": {"Vzz_1e21_V_per_m2": 3.06, "asymmetry": 0.2}, "C3": {"Vzz_1e21_V_per_m2": 1.31, "asymmetry": 0.56}, "C4": {"Vzz_1e21_V_per_m2": -3.34, "asymmetry": 0.39}, "C5": {"Vzz_1e21_V_per_m2": -3.68, "asymmetry": 0.31}, "C6": {"Vzz_1e21_V_per_m2": 0.91, "asymmetry": 0.81}, "C7": {"Vzz_1e21_V_per_m2": 3.34, "asymmetry": 0.21}, "C8": {"Vzz_1e21_V_per_m2": 3.17, "asymmetry": 0.31}, "C9": {"Vzz_1e21_V_per_m2": 0.85, "asymmetry": 0.68}, "C10": {"Vzz_1e21_V_per_m2": 3.39, "asymmetry": 0.04}, "C11": {"Vzz_1e21_V_per_m2": 3.44, "asymmetry": 0.56}, "H1": {"Vzz_1e21_V_per_m2": 2.88, "asymmetry": 0.09, "isotope": "2H", "quadrupole_coupling_size_MHz": 0.199, "highest_NQR_line_MHz": 0.154}, "H2": {"Vzz_1e21_V_per_m2": 2.9, "asymmetry": 0.07, "isotope": "2H", "quadrupole_coupling_size_MHz": 0.2, "highest_NQR_line_MHz": 0.154}, "H3": {"Vzz_1e21_V_per_m2": 2.7, "asymmetry": 0.06, "isotope": "2H", "quadrupole_coupling_size_MHz": 0.187, "highest_NQR_line_MHz": 0.143}, "H4": {"Vzz_1e21_V_per_m2": 2.71, "asymmetry": 0.06, "isotope": "2H", "quadrupole_coupling_size_MHz": 0.187, "highest_NQR_line_MHz": 0.143}, "H5": {"Vzz_1e21_V_per_m2": 2.94, "asymmetry": 0.08, "isotope": "2H", "quadrupole_coupling_size_MHz": 0.203, "highest_NQR_line_MHz": 0.157}, "H6": {"Vzz_1e21_V_per_m2": 2.78, "asymmetry": 0.02, "isotope": "2H", "quadrupole_coupling_size_MHz": 0.192, "highest_NQR_line_MHz": 0.145}, "H7": {"Vzz_1e21_V_per_m2": 2.76, "asymmetry": 0.09, "isotope": "2H", "quadrupole_coupling_size_MHz": 0.191, "highest_NQR_line_MHz": 0.147}, "H8": {"Vzz_1e21_V_per_m2": 2.73, "asymmetry": 0.07, "isotope": "2H", "quadrupole_coupling_size_MHz": 0.189, "highest_NQR_line_MHz": 0.145}, "H9": {"Vzz_1e21_V_per_m2": 2.85, "asymmetry": 0.05, "isotope": "2H", "quadrupole_coupling_size_MHz": 0.197, "highest_NQR_line_MHz": 0.15}, "H10": {"Vzz_1e21_V_per_m2": 2.53, "asymmetry": 0.18, "isotope": "2H", "quadrupole_coupling_size_MHz": 0.175, "highest_NQR_line_MHz": 0.139}, "H11": {"Vzz_1e21_V_per_m2": 2.73, "asymmetry": 0.09, "isotope": "2H", "quadrupole_coupling_size_MHz": 0.189, "highest_NQR_line_MHz": 0.146}, "H12": {"Vzz_1e21_V_per_m2": 1.72, "asymmetry": 0.34, "isotope": "2H", "quadrupole_coupling_size_MHz": 0.119, "highest_NQR_line_MHz": 0.099}, "H13": {"Vzz_1e21_V_per_m2": 2.68, "asymmetry": 0.06, "isotope": "2H", "quadrupole_coupling_size_MHz": 0.185, "highest_NQR_line_MHz": 0.142}, "H14": {"Vzz_1e21_V_per_m2": 2.56, "asymmetry": 0.08, "isotope": "2H", "quadrupole_coupling_size_MHz": 0.177, "highest_NQR_line_MHz": 0.136}, "H15": {"Vzz_1e21_V_per_m2": 2.78, "asymmetry": 0.02, "isotope": "2H", "quadrupole_coupling_size_MHz": 0.192, "highest_NQR_line_MHz": 0.145}, "O1": {"Vzz_1e21_V_per_m2": -12.7, "asymmetry": 0.56, "isotope": "17O", "quadrupole_coupling_size_MHz": 7.88, "highest_NQR_line_MHz": 2.24}, "O2": {"Vzz_1e21_V_per_m2": 13.0, "asymmetry": 0.34, "isotope": "17O", "quadrupole_coupling_size_MHz": 8.07, "highest_NQR_line_MHz": 2.37}, "O3": {"Vzz_1e21_V_per_m2": 14.1, "asymmetry": 0.49, "isotope": "17O", "quadrupole_coupling_size_MHz": 8.75, "highest_NQR_line_MHz": 2.52}, "N1": {"Vzz_1e21_V_per_m2": -7.23, "asymmetry": 0.1, "Vzz_axis": "at 89° to its shortest bond (to C)", "isotope": "14N", "quadrupole_coupling_size_MHz": 3.57, "highest_NQR_line_MHz": 2.77}, "N2": {"Vzz_1e21_V_per_m2": -7.52, "asymmetry": 0.76, "Vzz_axis": "at 45° to its shortest bond (to C)", "isotope": "14N", "quadrupole_coupling_size_MHz": 3.72, "highest_NQR_line_MHz": 3.49}}}, "ground_state": {"method": "r²SCAN+rVV10", "program": "dft", "energy_above_hull_meV_per_atom": 173, "magnetic_order": "none"}, "notes_on_the_results": {"notes": ["By Löwdin's projections, N1's p orbital along the axis of Vzz holds 1.53 electrons, and the two across it 1.18 each on average; N2's p orbital along the axis of Vzz holds 1.48 electrons, and the two across it 1.17 each on average. These counts move charge from anions to cations, so they compare only between sites with like neighbours, and to about 0.03 electron. In our tests such counts followed large changes of a gradient, but not always those of about 10%.", "Where the asymmetry is near 1, Vzz's sign and axis say little.", "The remaining notes are on the crystal's structure and ground state.", "Its volume ends 9% smaller than in the measured structure from which it began. The calculation leaves out thermal and zero-point expansion."]}, "run_times": {"this_property": ["r²SCAN+rVV10 single point with electric field gradients (62 atoms, 96 k-points): 42 s on 16 vCPUs (Intel Xeon).", "r²SCAN+rVV10 single point (62 atoms, 96 k-points): 52 s on 16 vCPUs (AMD EPYC).", "Together these used 25 vCPU-minutes."]}}